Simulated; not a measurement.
{"formula": "Ba4As2Te", "space_group": "I4_1/amd", "property": "spin–orbit splittings at the band edges", "method": {"name": "r²SCAN with spin–orbit coupling", "program": "dft", "known_error": "In our tests on 11 semiconductors with no atom heavier than tellurium, r²SCAN's split-off energies were typically 5% under the measured ones (in Carrier and Wei, arXiv:cond-mat/0403409), while its gaps are usually too narrow, and its spin splittings have had only one test against measurement (Sakano et al., arXiv:1205.3005)."}, "notes": ["The bands, and so the gap, were made self-consistent with spin–orbit coupling, with no atom moved.", "The crystal has an inversion, which with time reversal keeps every level twofold, so no band's spins are split.", "The remaining notes are on the crystal's structure and ground state.", "Without spin–orbit coupling, a narrow gap in r²SCAN+rVV10 of a compound of Sb, Te, Hg or Tl can be too wide as well as too narrow."], "values": {"r²SCAN_gap_without_the_coupling_eV": 1.02, "r²SCAN_gap_with_the_coupling_eV": 1.02, "valence_top_at": "Γ", "conduction_bottom_at": "Γ", "valence_spin_splitting_meV": 0, "valence_spin_splitting_coefficient_α_eV_Å": 0, "conduction_spin_splitting_meV": 0, "conduction_spin_splitting_coefficient_α_eV_Å": 0}, "structure": {"origin_choice": 2, "cell": {"a": 10.544, "c": 10.757}, "sites": [["Ba", "16h", 0, 0.067, 0.7124], ["As", "8c", 0, 0, 0], ["Te", "4b", 0, 0.25, 0.375]], "relaxed_in": "r²SCAN+rVV10", "starting_structure": "a calculated one from the Alexandria database"}, "ground_state": {"method": "r²SCAN+rVV10", "program": "dft", "energy_above_hull_meV_per_atom": 77, "magnetic_order": "none"}, "notes_on_the_results": {"notes": ["Without the coupling, neither edge is a threefold level that lies clear of the other bands, so no split-off energy is given."]}, "run_times": {"this_property": ["r²SCAN single point, 2 runs (14 atoms): 11 s (3×3×3 k-mesh) and 19 s (4×4×4 k-mesh) on 4 vCPUs (AMD EPYC).", "r²SCAN single point with band energies (14 atoms, 3×3×3 k-mesh, bands at 25 k-points): 10 s on 16 vCPUs (AMD EPYC).", "r²SCAN single point with band energies (14 atoms, 3×3×3 k-mesh, bands at 3 k-points): 12 s on 4 vCPUs (AMD EPYC).", "r²SCAN+SOC single point with band energies (14 atoms, 3×3×3 k-mesh, with a search for the band edges over many further k-points): 26 s on 16 vCPUs (AMD EPYC).", "Together these used 12 vCPU-minutes."]}}